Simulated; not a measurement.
{"formula": "Ba3Ru4Ga4", "space_group": "I-43m", "property": "relaxed structure and formation energy", "method": {"name": "r²SCAN", "program": "dft", "known_error": "On alloys and other crystals with few anions or none in our tests, it missed measured formation enthalpies by 0.05 eV per atom and volumes by 1.5% on average. Its competing phases and elements may have used any of our builds. Put on one zero, their energies agreed within 0.13 meV per atom in nine of ten, but about one magnetic run in fifty ended in another state."}, "notes": ["A learned potential took the relaxation's first steps, and DFT finished it. No distortion of lower symmetry was looked for, except any that an order of spins or orbitals brings, so the crystal may be unstable against one.", "The hull is built from a list of measured and predicted phases of these elements, in the same method. Most of those were relaxed by a learned potential and then loosely by DFT, which in a few left the potential's cell as it was.", "In our tests the cohesive energies of 22 transition metals missed by 0.4 eV per atom on average, and a compound carries its elements' errors in proportion.", "The states at the Fermi level are averaged over about 0.1 eV.", "The formation energy is relative to bcc Ba, hcp Ru and α-Ga.", "Our list of phases has no other structure of this formula, so none was compared."], "values": {"formation_energy_eV_per_atom": -0.268, "energy_above_hull_meV_per_atom": 75, "cohesive_energy_eV_per_atom": 4.15, "band_gap_eV": 0.0, "states_at_fermi_level_per_eV_per_atom": 0.3, "unenhanced_sommerfeld_coefficient_mJ_per_K2_per_mol_of_atoms": 0.71, "density_g_per_cm3": 7.33, "volume_Å3_per_atom": 22.56, "magnetic_order": "none", "dimensions_of_bonding": 3, "is_polar": false, "nearest_neighbours_Å": {"Ru–Ga": 2.56, "Ba–Ga": 3.25}, "neighbours": {"Ba": "8 Ga (4 at 3.25 and 4 at 3.76 Å), 4 Ru at 3.29 Å and 4 Ba at 3.96 Å", "Ru": "4 Ga (1 at 2.56 and 3 at 2.62 Å), 3 Ru at 2.69 Å and 3 Ba at 3.29 Å", "Ga": "4 Ru (1 at 2.56 and 3 at 2.62 Å) and 6 Ba (3 at 3.25 and 3 at 3.76 Å)"}, "lowest_mixture_of_other_formulas": [{"formula": "Ba8Ga7", "space_group": "P2_13", "share_of_atoms": 0.401, "formation_energy_eV_per_atom": -0.468, "structure_is_from": "the Materials Project"}, {"formula": "Ru", "share_of_atoms": 0.305}, {"formula": "BaRuGa3", "space_group": "Pm-3m", "share_of_atoms": 0.294, "formation_energy_eV_per_atom": -0.529, "structure_is_from": "Alexandria"}], "energy_above_that_mixture_meV_per_atom": 75}, "structure": {"cell": {"a": 7.917}, "sites": [["Ba", "6b", 0, 0.5, 0.5], ["Ru", "8c", 0.1201, 0.1201, 0.1201], ["Ga", "8c", 0.3065, 0.3065, 0.3065]], "relaxed_in": "r²SCAN", "before_relaxation": {"source": "a calculated one from the Alexandria database", "space_group": "I-43m", "cell": {"a": 8.001}, "sites": [["Ba", "6b", 0, 0.5, 0.5], ["Ru", "8c", 0.1189, 0.1189, 0.1189], ["Ga", "8c", 0.3051, 0.3051, 0.3051]]}}, "notes_on_the_results": {"notes": ["No lower state came from starting with parallel spins."]}, "run_times": {"relaxation_and_ground_state": ["The learned potential PET-MAD, first guess at the structure, which DFT may not use (11 atoms): 22 s on 4 vCPUs (Intel Xeon).", "r²SCAN single point, 5 runs (11 atoms): from 8 s (5×5×5 k-mesh, light settings) to 24 s (5×5×5 k-mesh, spin-polarised, light settings) on 4 vCPUs (Intel Xeon), summing to 86 s.", "r²SCAN relaxation (11 atoms, 6×6×6 k-mesh, 5 steps): 23 s on 4 vCPUs (Intel Xeon).", "r²SCAN single point with band energies, 2 runs (11 atoms, 6×6×6 k-mesh): 15 s (bands at 9 k-points) and 29 s (bands at 50 k-points) on 4 vCPUs (Intel Xeon).", "r²SCAN single point with band energies (11 atoms, 6×6×6 k-mesh, bands at 133 k-points): 23 s on 16 vCPUs (Intel Xeon).", "Together these used 18 vCPU-minutes."]}}